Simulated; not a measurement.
{"formula": "La2Ni4Ge3As", "space_group": "P4mm", "property": "electric field gradients and quadrupole couplings", "method": {"name": "r²SCAN", "program": "our DFT code", "known_error": "In our tests on 74 crystals, 83 quadrupole couplings of various elements lay typically 10% from the measured ones, and within 25% four times in five, though small ones can be far off."}, "notes": ["The gradients are for atoms at rest. Vzz is the tensor's principal value of largest size. A coupling is the size of eQVzz/h, for the isotope's tabulated quadrupole moment Q (Stone, IAEA, INDC(NDS)-0833, 2021). A site's number counts its element's sites in the structure's order."], "caution": "Some of these results are doubtful; see the notes after them.", "values": {"sites": {"La1": {"Vzz_1e21_V_per_m2": -2.3, "asymmetry": 0.0, "isotope": "139La", "quadrupole_coupling_size_MHz": 11.5, "highest_NQR_line_MHz": 2.46}, "La2": {"Vzz_1e21_V_per_m2": -0.55, "asymmetry": 0.0, "isotope": "139La", "quadrupole_coupling_size_MHz": 2.75, "highest_NQR_line_MHz": 0.59}, "Ni1": {"Vzz_1e21_V_per_m2": 1.05, "asymmetry": 0.55, "isotope": "61Ni", "quadrupole_coupling_size_MHz": 4.1, "highest_NQR_line_MHz": 2.15}, "Ni2": {"Vzz_1e21_V_per_m2": 0.63, "asymmetry": 0.96, "isotope": "61Ni", "quadrupole_coupling_size_MHz": 2.45, "highest_NQR_line_MHz": 1.4}, "Ge1": {"Vzz_1e21_V_per_m2": 8.55, "asymmetry": 0.0, "isotope": "73Ge", "quadrupole_coupling_size_MHz": 40.5, "highest_NQR_line_MHz": 6.75}, "Ge2": {"Vzz_1e21_V_per_m2": 9.54, "asymmetry": 0.0, "isotope": "73Ge", "quadrupole_coupling_size_MHz": 45.2, "highest_NQR_line_MHz": 7.54}, "Ge3": {"Vzz_1e21_V_per_m2": 13.2, "asymmetry": 0.0, "isotope": "73Ge", "quadrupole_coupling_size_MHz": 62.7, "highest_NQR_line_MHz": 10.5}, "As": {"Vzz_1e21_V_per_m2": 12.3, "asymmetry": 0.0, "Vzz_axis": "along c", "isotope": "75As", "quadrupole_coupling_size_MHz": 92.4, "highest_NQR_line_MHz": 46.2}}}, "structure": {"cell": {"a": 4.167, "c": 9.957}, "sites": [["La", "1a", 0, 0, 0], ["La", "1b", 0.5, 0.5, 0.4968], ["Ni", "2c", 0.5, 0, 0.248], ["Ni", "2c", 0.5, 0, 0.749], ["Ge", "1a", 0, 0, 0.3646], ["Ge", "1a", 0, 0, 0.6338], ["Ge", "1b", 0.5, 0.5, 0.8585], ["As", "1b", 0.5, 0.5, 0.1333]], "relaxed_in": "r²SCAN", "starting_structure": "a calculated one, made by putting other elements into a structure from the Materials Project or the Crystallography Open Database and relaxing it with the learned potential PET-OMat"}, "ground_state": {"method": "r²SCAN", "program": "our DFT code", "energy_above_hull_meV_per_atom": 43, "magnetic_order": "none"}, "notes_on_the_results": {"notes": ["By Löwdin's projections, As's p orbital along the axis of Vzz holds 1.14 electrons, and the two across it 1.33 each on average. These counts move charge from anions to cations, so they compare only between sites with like neighbours, and to about 0.03 electron. In our tests an imbalance of under 0.2 electron followed the gradient poorly.", "The gradient at Ni1 and Ni2 is less sure than the known error says. In our repeats of gradients over 0.3 × 10²¹ V/m² that passed our other checks, our DFT code's and VASP's sizes differed by over a quarter at 17 of 48 sites of Ni and 12 of 44 of Ir, against 4% of all others.", "At La1, La2, Ni1, Ni2, Ge1, Ge2 and Ge3, a coarser mesh of k-points may change the gradient by up to a quarter, or by 0.04 × 10²¹ V/m² where it is small.", "Where the asymmetry is near 1, Vzz's sign and axis say little."]}, "run_times": {"this_property": ["Our DFT code, r²SCAN single point with electric field gradients, 2 runs (10 atoms): 31 s (1,152 k-points) and 39 s (2,352 k-points) on 16 vCPUs (AMD EPYC).", "Our DFT code, r²SCAN single point (10 atoms, 576 k-points): 63 s on 4 vCPUs (AMD EPYC).", "Together these used 23 vCPU-minutes."]}}